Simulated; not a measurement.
{"formula": "La6ScTe8", "space_group": "R-3", "property": "magnetic ground state among collinear orders", "method": {"name": "r²SCAN+rVV10", "program": "dft", "known_error": "On metals with no moment on V to Ni or in an f shell in our tests, it told rightly whether a magnet has a net moment or is an antiferromagnet in 4 of 7, gave moments to 7 of 18 that have no magnetic order, and made weak magnets' moments several times too large. Its competing phases and elements may have used any of our builds. Put on one zero, their energies agreed within 0.13 meV per atom in nine of ten, but about one magnetic run in fifty ended in another state."}, "notes": ["The moments are spins alone, and a site's is that within a sphere whose radius is about 0.4 of its atom's shortest bond.", "The values with spin–orbit coupling rest on a further run, with no atom moved and the spins started along c. All the others leave it out.", "r²SCAN+rVV10 can give a metal moments that are too large, or that the real one lacks, and can choose the wrong order."], "caution": "Some of these results are doubtful; see the notes after them.", "structure": {"cell": {"a": 9.449, "c": 19.276}, "sites": [["La", "18f", -0.0018, 0.385, 0.9196], ["Sc", "3a", 0, 0, 0], ["Te", "6c", 0, 0, 0.3285], ["Te", "18f", 0.0041, 0.2634, 0.0876]], "relaxed_in": "r²SCAN+rVV10", "starting_structure": "a calculated one from the Alexandria database"}, "values": {"magnetic_order": "antiferromagnetic", "kind_of_order_is_decided_in_this_method": true, "net_moment_μB_per_formula_unit": 0.0, "site_moments_μB": {"La": [0.05, -0.05], "Sc": [0.46, -0.46]}, "with_spin_orbit": {"sizes_of_spin_moments_μB": {"Sc": 0.46}}, "without_it_on_the_same_k_points": {"sizes_of_spin_moments_μB": {"Sc": 0.45}}, "list_of_orders": [{"order": "the ground state's order (spins opposed in all of the Sc–Sc pairs at 8.43 Å)", "energy_meV_per_magnetic_atom": -23}, {"order": "parallel spins", "energy_meV_per_magnetic_atom": 0}, {"order": "spins opposed in 2/3 of the Sc–Sc pairs at 8.43 Å", "energy_meV_per_magnetic_atom": 1.1}, {"order": "spins opposed in 1/3 of the Sc–Sc pairs at 8.43 Å", "energy_meV_per_magnetic_atom": 4.5}]}, "ground_state": {"method": "r²SCAN+rVV10", "program": "dft", "energy_above_hull_meV_per_atom": 86}, "notes_on_the_results": {"notes": ["By their coarse meshes of k-points, the list's energies can be several meV off.", "Spins are opposed in all of the Sc–Sc pairs at 8.43 Å and in none at 9.45 Å. The spins form alternating (001) layers, 6.4 Å apart. With its spins parallel, the net moment is 0.88 μB per formula unit, which counts the spin outside the spheres too.", "This is the lowest state found from seven collinear starts. The list's distances and energies, per Sc, are from rougher runs with fewer k-points, on the structure relaxed from parallel spins. With the full k-points, and relaxed only where that promised a gain, this state lies 18.2 meV per Sc below parallel spins. Relaxing this order promised next to no gain, so its structure is the one to which the parallel start relaxed. The list leaves out the state without moments, which lies at +23."]}}